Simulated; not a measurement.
{"formula": "SrRhOsO6", "space_group": "P312", "property": "effective masses", "method": {"name": "r²SCAN without spin–orbit coupling or phonons, as the bare bands' conductivity masses, averaged over each edge's carriers at 300 K", "program": "The DFT code and BoltzTraP2 26.3.1", "known_error": "We have no test on magnets or on bands as narrow as its holes', whose masses depend strongly on the functional, and whose real carriers often hop as small polarons."}, "notes": ["A carrier's mass is the harmonic mean over directions.", "The distance to the next band is the least at one k-point, among the states within 0.1 eV of the edge.", "Spin–orbit coupling on its heavy atoms can change the masses markedly.", "The moments are held in their order, which a real crystal may have lost at 300 K. Another order, even of nearly the same energy, can halve or double a heavy mass.", "The remaining notes are on the crystal's structure and ground state.", "The ground state's two gaps alone don't show whether spin–orbit coupling has inverted the bands.", "With spin–orbit coupling a gap in r²SCAN is usually too narrow, unless the bands are inverted, so it needn't be nearer the real one than the gap without.", "The magnetic orders were compared without spin–orbit coupling, which is strong on Os, and can change which is lowest.", "r²SCAN can choose the wrong magnetic order, or give one to a crystal that really has none."], "caution": "Some of these results are doubtful; see the notes after them.", "structure": {"cell": {"a": 5.259, "c": 5.188}, "sites": [["Sr", "1a", 0, 0, 0], ["Rh", "1d", "1/3", "2/3", 0.5], ["Os", "1f", "2/3", "1/3", 0.5], ["O", "6l", 0.3905, 0.0122, 0.2976]], "relaxed_in": "r²SCAN", "starting_structure": "a calculated one from the Alexandria database"}, "values": {"electron_mass_mₑ": 1.9, "electron_masses_by_direction_mₑ": {"in the ab plane": 1.3, "along c": 25}, "electron_density_of_states_mass_mₑ": 3.4, "effective_density_of_conduction_states_at_300_K_per_cm3": 1.6e+20, "distance_to_the_next_conduction_band_of_its_spin_eV": 0.0, "hole_mass_mₑ": 12, "hole_masses_by_direction_mₑ": {"in the ab plane": 15, "along c": 8.0}, "hole_density_of_states_mass_mₑ": 13, "effective_density_of_valence_states_at_300_K_per_cm3": 1.2e+21, "distance_to_the_next_valence_band_of_its_spin_eV": 0.12}, "ground_state": {"method": "r²SCAN", "program": "dft", "energy_above_hull_meV_per_atom": 13, "magnetic_order": "antiferromagnetic"}, "notes_on_the_results": {"notes": ["HSE06 puts a band edge in another valley, so the masses may differ from these.", "The gap of these bands, 0.37 eV, is well under HSE06's, 1.07, but HSE06 can overstate the gaps of such compounds, so either may be the nearer.", "The real crystal may be a metal, without these band edges.", "The magnetic cell is twice as large as the crystal's primitive cell. That folds the bands, so the next band can be the same one, brought from another wavevector.", "The remaining notes are on the crystal's structure and ground state.", "Without a U, the gap in r²SCAN of a compound with moments on an open d shell can be several times too narrow."]}, "run_times": {"this_property": ["r²SCAN single point with band energies, 6 runs (18 atoms, 196 k-points, spin-polarised): from 22 s (bands at 116 k-points) to 2.7 min (bands at 320 k-points) on 16 vCPUs, summing to 7.1 min.", "BoltzTraP2, band interpolation and Boltzmann transport (18 atoms, 18 bands, 279 irreducible k-points): 8 s on 4 vCPUs (Intel Xeon).", "Together these used 1.9 vCPU-hours."]}}